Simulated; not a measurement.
{"formula": "ZrO2", "space_group": "Pca2_1", "property": "Bader charges", "method": {"name": "r²SCAN, with Bader's analysis of the density", "program": "our DFT code", "known_error": "In our tests on over 100 crystals, our DFT code's and VASP's mean charges of an element differed by 0.01 e in the median, and by about 0.3 e at most, in perchlorates, where our DFT code's match a calculation with all the electrons."}, "notes": ["A Bader charge is not an oxidation state: in a salt it's usually smaller, and in an alloy it also counts how the atoms share the space.", "Our own script averages the atoms' charges, and gives any maximum of the density on a bond between two like atoms of a non-metal or metalloid to those atoms.", "The remaining notes are on the crystal's structure and ground state.", "The gap in r²SCAN is typically 20 to 30% too narrow, by our tests."], "structure": {"cell": {"a": 5.287, "b": 5.073, "c": 5.098}, "sites": [["Zr", "4a", 0.0306, 0.2335, 0], ["O", "4a", 0.1341, 0.4322, 0.3584], ["O", "4a", 0.2294, 0.9636, 0.7512]], "relaxed_in": "r²SCAN", "starting_structure": "a calculated one from the Materials Project"}, "values": {"mean_charges_e": {"Zr": 2.69, "O": -1.35}, "mean_basin_volumes_Å3": {"Zr": 9.9, "O": 12.1}}, "ground_state": {"method": "r²SCAN", "program": "our DFT code", "energy_above_hull_meV_per_atom": 17, "magnetic_order": "none"}, "notes_on_the_results": {"notes": ["The remaining notes are on the crystal's structure and ground state.", "The crystal lies 17 meV per atom above another structure of this formula, a measured one (COD 2300296) in space group P2_1/c."]}, "run_times": {"this_property": ["Our DFT code, r²SCAN single point with Bader charges (12 atoms, 300 k-points): 14 s on 4 vCPUs (AMD EPYC)."]}}